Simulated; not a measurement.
{"formula": "C2H18F6N8O2Si", "space_group": "P-1", "property": "band gap", "method": {"name": "HSE06, without phonons or spin–orbit coupling, but for the values that name the coupling", "program": "dft", "known_error": "In our tests on crystals of molecules or rare-gas atoms, HSE06's gap was 2 to 4.6 eV narrower than our G₀W₀'s and 3.8 narrower than one measured band gap, though 0.3 above one edge of absorption."}, "notes": ["Coordinates of k are in the reciprocal axes of the conventional cell."], "values": {"band_gap_eV": 6.83, "gap_type": "indirect", "valence_top_at": "zone-boundary point k = (0.5, 0, 0.5)", "conduction_bottom_at": "Γ", "least_direct_gap_eV": 6.91, "least_direct_gap_at": "Γ", "band_gap_with_spin_orbit_eV": 6.83}, "structure": {"cell": {"a": 6.39, "b": 6.516, "c": 7.667, "alpha": 73.73, "beta": 84.01, "gamma": 91.87}, "sites": [["Si", "1a", 0, 0, 0], ["C", "2i", 0.4756, 0.238, 0.5232], ["O", "2i", 0.2736, 0.4565, 0.1354], ["N", "2i", 0.1747, 0.6773, 0.6235], ["N", "2i", 0.2698, 0.2408, 0.51], ["N", "2i", 0.3926, 0.6788, 0.6301], ["N", "2i", 0.4497, 0.8417, 0.3183], ["H", "2i", 0.1138, 0.5238, 0.6777], ["H", "2i", 0.1115, 0.7661, 0.7033], ["H", "2i", 0.1617, 0.1672, 0.617], ["H", "2i", 0.2221, 0.3818, 0.0534], ["H", "2i", 0.2239, 0.3082, 0.3848], ["H", "2i", 0.2565, 0.6077, 0.0809], ["H", "2i", 0.2933, 0.8612, 0.3183], ["H", "2i", 0.457, 0.6163, 0.7483], ["H", "2i", 0.4499, 0.08, 0.7933], ["F", "2i", 0.0531, 1.0065, 0.2102], ["F", "2i", 0.1237, 0.246, 0.9064], ["F", "2i", 0.2323, 0.8874, 0.9674]], "relaxed_in": "r²SCAN+rVV10", "starting_structure": "a measured one from the Crystallography Open Database"}, "ground_state": {"method": "r²SCAN+rVV10", "program": "dft", "energy_above_hull_meV_per_atom": 88, "band_gap_eV": 5.67, "magnetic_order": "none"}, "notes_on_the_results": {"notes": ["Spin–orbit coupling doesn't change the gap in r²SCAN on this structure, and so is taken not to change HSE06's.", "The remaining notes are on the crystal's structure and ground state.", "Its volume ends 7% smaller than in the measured structure from which it began. The calculation leaves out thermal and zero-point expansion."]}, "run_times": {"this_property": ["HSE06 single point with band energies (37 atoms, 18 k-points, bands at 6 k-points): 16 s on 16 vCPUs (AMD EPYC).", "r²SCAN single point, 2 runs (37 atoms): 7 s (36 k-points) and 11 s (144 k-points) on 16 vCPUs (AMD EPYC).", "r²SCAN single point with band energies, 2 runs (37 atoms, 36 k-points): 8 s (bands at 29 k-points) and 18 s (bands at 145 k-points) on 16 vCPUs (AMD EPYC).", "r²SCAN+SOC single point with band energies (37 atoms, 36 k-points, with a search for the band edges over many further k-points): 18 s on 16 vCPUs (AMD EPYC).", "Together these used 21 vCPU-minutes.", "Of these, the runs added for a study of the band edges with spin–orbit coupling (methods run: r²SCAN, r²SCAN+SOC) used 17 vCPU-minutes.", "A calculation may also rest on runs that weren't added for it."]}}